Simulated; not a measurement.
{"reaction": "Ru(hfac)3 → Ru(hfac)2 + hfac", "what": "Loss of hfac from tris(hexafluoroacetylacetonato)ruthenium as a radical, in the gas", "ligands": {"hfac": "hexafluoroacetylacetonato"}, "about": "Each species is calculated as one uncharged molecule in vacuum, in its lowest form found, whatever its form in a real solid, liquid or vapour. Molecules are chosen to fill series, and some have never been made.", "series": ["Loss of hfac from M(hfac)3 as a radical, in the gas", "Loss of X from RuX3 as a radical, in the gas"], "method": {"program": "The DFT code, in Gaussian basis sets, with all electrons and scalar relativity (X2C).", "structures": "Shapes, conformers and spins were searched with the learned potential OrbMol-v2. The lowest few of each spin were then relaxed in PBE0-D3(BJ), which also gave the harmonic vibrations. That used x2c-TZVPPall on C and H, and the energies' basis on other atoms.", "energies": "Single points on those structures, each with a search for lower electronic states, in x2c-TZVPPall (quadruple zeta from K on) with added diffuse functions, and with no counterpoise correction. Open shells are unrestricted, and so is a singlet where that lowers it. Each species has the spin that is lowest in ωB97M-V, which is the main method. ωB97M(2) is a double hybrid. Its second-order term can fail badly for a partly filled d shell, above all in the first row.", "thermal_terms": "An ideal gas at 1 bar, of rigid rotors with PBE0-D3(BJ)'s unscaled harmonic vibrations. The entropy of modes under about 100 cm⁻¹ is damped by Grimme's formula. Only one conformer counts, so entropies and free energies of floppy molecules are rough. All the methods share these terms, and the spin–orbit shift.", "charges_and_bond_orders": "Intrinsic charges and spin populations come from the DFT code's own form of intrinsic atomic orbitals, and bond orders are Wiberg–Mayer indices in similar orbitals.", "spin_orbit_coupling": "Its shift is that of self-consistent two-component PBE0, in a triple-zeta basis with spin–orbit core potentials on heavy atoms. A light degenerate radical has its first-order lowering instead, and a free F, Cl or Br atom has its hydride's shift plus that lowering (an atom's from the DFT code's built-in PBE atom)."}, "check_against_measurements": "This reaction counts as unchecked, as the check had too few cases like it. On 30 measured transition metals' bond enthalpies (nearly all to F, Cl or methyl, and none of them to Zr or Hf), ωB97M-V is off by a mean of 18 kJ/mol (4.8%), and passes the marks that were set beforehand.", "check_of_the_search": "Of 139 random reactions that were searched again, with 2.5 times the effort and other random starts, 0 of 263 species and 2 of 32 saddles came out over 4 kJ/mol lower. The largest fall in a barrier was 41 kJ/mol (13%). The reaction enthalpies moved by a mean of 0.1 kJ/mol (0.04%). That leaves out 1 whose repeat hadn't ended.", "products_less_reactants": {"enthalpy_at_298_K_kJ_per_mol": {"ωB97M-V": 330.4, "PBE0-D3(BJ)": 325.7, "r²SCAN-D4": 356.9, "ωB97M(2)": 359.9}, "agreement": "The 4 values agree on its sign. They span 34 kJ/mol, or 10% of ωB97M-V's.", "its_parts_kJ_per_mol": {"ωB97M-V electronic energy": 342.5, "spin–orbit shift": -0.2, "PBE0-D3(BJ) zero-point energy": -14.0, "heating to 298 K": 2.1}, "PBE0-D3(BJ)_entropy_at_298_K_J_per_mol_K": 236, "ωB97M-V_Gibbs_energy_at_1_bar_kJ_per_mol": {"298 K": 260, "500 K": 211, "700 K": 162}, "D3(BJ)_dispersion's_part_of_PBE0's_value_kJ_per_mol": 23.7}, "the_broken_bond_in_PBE0-D3(BJ)": {"ligand": "hfac", "binds": "by 2 of its 2 possible donor atoms", "distances_Å": {"Ru–O": [1.987, 2.009]}, "sum_of_those_bonds'_orders": 0.9, "ligand's_intrinsic_charge_e": -0.43, "ligand's_Bader_charge_e": -0.58, "electronic_energy_to_part_the_unrelaxed_fragments_kJ_per_mol": 480, "their_relaxation_afterwards_kJ_per_mol": {"the rest": -106, "the ligand": -36}}, "ceilings_on_the_rate": {"method": "A rough ceiling, as no path was searched: the equilibrium constant, times the rate at which the two products would rejoin if every collision of hard spheres 5 Å across did so, and at most kT/h. A barrier to rejoining, a change of spin or the need to line up makes the real rate lower, perhaps by powers of ten. It's the forward rate alone, in the high-pressure limit, so a small molecule at a reactor's pressure can be far slower, and a surface far faster. The rates aren't checked against measurements, and an error of 10 kJ/mol changes one 8-fold at 300 °C. The methods share their entropies, whose error can be tenfold too, and isn't in the spread.", "200 °C": {"log10_of_the_rate_per_s": {"ωB97M-V": -14.5, "PBE0-D3(BJ)": -14.0, "r²SCAN-D4": -17.4, "ωB97M(2)": -17.8}, "spread_across_methods_in_powers_of_ten": 3.8, "in_ωB97M-V": {"set_by": "the products' parting", "ΔH_kJ_per_mol": 329, "log10_of_the_prefactor_of_exp(−ΔH/RT)_per_s": 21.8}}, "300 °C": {"log10_of_the_rate_per_s": {"ωB97M-V": -8.1, "PBE0-D3(BJ)": -7.7, "r²SCAN-D4": -10.6, "ωB97M(2)": -10.8}, "spread_across_methods_in_powers_of_ten": 3.1, "in_ωB97M-V": {"set_by": "the products' parting", "ΔH_kJ_per_mol": 328, "log10_of_the_prefactor_of_exp(−ΔH/RT)_per_s": 21.8}}, "400 °C": {"log10_of_the_rate_per_s": {"ωB97M-V": -3.7, "PBE0-D3(BJ)": -3.3, "r²SCAN-D4": -5.7, "ωB97M(2)": -6.0}, "spread_across_methods_in_powers_of_ten": 2.7, "in_ωB97M-V": {"set_by": "the products' parting", "ΔH_kJ_per_mol": 327, "log10_of_the_prefactor_of_exp(−ΔH/RT)_per_s": 21.7}}}, "species": [{"species": "Ru(hfac)3", "name": "tris(hexafluoroacetylacetonato)ruthenium", "formula": "C15H3F18O6Ru", "spin": "doublet", "⟨S²⟩_in_ωB97M-V": 0.755, "spins_tried": ["doublet", "quartet", "sextet"], "starts_relaxed": {"by the learned potential": 46, "by DFT, until clearly higher": 6}, "in_PBE0-D3(BJ)": {"bonds_to_the_centre": [{"ligand": "hfac", "count": 2, "binds": "by 2 of its 2 possible donor atoms", "distances_Å": {"Ru–O": [1.987, 2.009]}, "sum_of_those_bonds'_orders": 0.9, "ligand's_intrinsic_charge_e": -0.43}, {"ligand": "hfac", "count": 1, "binds": "by 2 of its 2 possible donor atoms", "distances_Å": {"Ru–O": [1.989, 1.989]}, "sum_of_those_bonds'_orders": 0.94, "ligand's_intrinsic_charge_e": -0.43}], "angles_degrees": {"O–Ru–O": [88, 89, 90, 91, 94, 177, 178]}, "centre's_charge_e": {"intrinsic": 1.29, "Bader": 1.74}, "centre's_intrinsic_spin_population": 0.86, "dipole_moment_D": 0.22, "highest_filled_level_eV": -7.5, "orbital_gap_eV": 3.08, "zero_point_energy_kJ_per_mol": 537.7, "entropy_at_298_K_J_per_mol_K": 934, "strongest_harmonic_infrared_bands_[cm⁻¹,km/mol]": [[1204, 616], [1210, 539], [1236, 554], [1245, 1453], [1282, 1371]], "atoms_Å": "Ru 0.000 0.000 0.000; F 0.324 -0.975 4.588; C -0.553 -0.048 4.212; F -0.581 0.901 5.146; F -1.759 -0.610 4.158; C -0.177 0.506 2.833; O -0.187 -0.389 1.940; C 0.141 1.845 2.706; C 0.586 2.402 1.505; C 1.072 3.860 1.493; F 0.853 4.469 2.657; F 2.380 3.895 1.246; F 0.446 4.544 0.542; O 0.694 1.844 0.391; H 0.108 2.469 3.583; F -4.259 1.436 1.120; C -4.156 0.891 -0.091; F -5.244 0.154 -0.306; F -4.134 1.871 -0.990; C -2.867 0.064 -0.180; O -1.838 0.761 0.022; C -2.953 -1.295 -0.454; C -1.847 -2.132 -0.545; C -2.059 -3.618 -0.865; F -1.430 -3.929 -1.998; F -3.347 -3.924 -1.011; F -1.561 -4.371 0.110; O -0.630 -1.843 -0.402; H -3.929 -1.724 -0.603; F 1.578 -0.463 -4.993; C 0.675 0.102 -4.194; F 0.666 1.410 -4.436; F -0.522 -0.390 -4.510; C 0.968 -0.159 -2.711; O 0.089 0.347 -1.955; C 2.106 -0.859 -2.360; C 2.491 -1.052 -1.032; C 3.852 -1.700 -0.736; F 4.445 -2.148 -1.842; F 3.703 -2.723 0.098; F 4.660 -0.807 -0.165; O 1.877 -0.717 0.004; H 2.757 -1.213 -3.142"}}, {"species": "Ru(hfac)2", "name": "bis(hexafluoroacetylacetonato)ruthenium", "formula": "C10H2F12O4Ru", "spin": "triplet", "⟨S²⟩_in_ωB97M-V": 2.009, "spins_tried": ["singlet", "triplet", "quintet"], "electronic_energies_of_other_low_spins_over_this_one_kJ_per_mol": {"singlet": {"ωB97M-V": 49.0, "PBE0-D3(BJ)": 57.4, "r²SCAN-D4": 56.2, "ωB97M(2)": 40.5}}, "starts_relaxed": {"by the learned potential": 102, "by DFT, until clearly higher": 10}, "in_PBE0-D3(BJ)": {"bonds_to_the_centre": [{"ligand": "hfac", "count": 2, "binds": "by 2 of its 2 possible donor atoms", "distances_Å": {"Ru–O": [1.999, 1.999]}, "sum_of_those_bonds'_orders": 0.89, "ligand's_intrinsic_charge_e": -0.53}], "angles_degrees": {"O–Ru–O": [88, 92, 180]}, "centre's_charge_e": {"intrinsic": 1.05, "Bader": 1.33}, "centre's_intrinsic_spin_population": 1.97, "dipole_moment_D": 0.01, "highest_filled_level_eV": -6.95, "orbital_gap_eV": 3.36, "zero_point_energy_kJ_per_mol": 356.6, "entropy_at_298_K_J_per_mol_K": 708, "strongest_harmonic_infrared_bands_[cm⁻¹,km/mol]": [[1208, 980], [1240, 960], [1284, 907], [1507, 354], [1637, 340]], "atoms_Å": "Ru 0.000 0.000 0.000; F -2.680 2.737 -2.649; C -1.910 1.886 -3.323; F -0.859 2.555 -3.793; F -2.609 1.432 -4.363; C -1.442 0.755 -2.399; O -0.775 1.178 -1.416; C -1.779 -0.557 -2.712; C -1.401 -1.644 -1.934; C -1.825 -3.053 -2.365; F -2.531 -3.045 -3.495; F -0.751 -3.816 -2.555; F -2.573 -3.615 -1.416; O -0.725 -1.648 -0.869; H -2.361 -0.739 -3.600; F 0.746 3.811 2.567; C 1.823 3.054 2.365; F 2.561 3.622 1.413; F 2.537 3.045 3.490; C 1.401 1.644 1.933; O 0.726 1.647 0.868; C 1.780 0.557 2.711; C 1.443 -0.755 2.398; C 1.909 -1.886 3.323; F 2.665 -2.747 2.646; F 0.857 -2.543 3.806; F 2.623 -1.434 4.354; O 0.775 -1.178 1.416; H 2.363 0.739 3.599"}}, {"species": "hfac", "name": "the neutral radical of the hexafluoroacetylacetonato ligand", "formula": "C5HF6O2", "smiles": "[O]C(=CC(=O)C(F)(F)F)C(F)(F)F", "spin": "doublet", "⟨S²⟩_in_ωB97M-V": 0.775}], "run_times": ["search over shapes, conformers and spins, with the learned potential OrbMol-v2, 3 runs (14 to 43 atoms): 67 to 554 s each on 4 vCPUs (AMD EPYC).", "PBE0-D3(BJ) relaxations and vibrations, in the DFT code (43 atoms): 5,140 s on 32 vCPUs (AMD EPYC).", "single points in four functionals, with PBE0's charges and bond orders, in the DFT code (43 atoms): 1,280 s on 32 vCPUs (AMD EPYC).", "PBE0-D3(BJ) relaxations and vibrations, in the DFT code (29 atoms): 14,622 s on 16 vCPUs (AMD EPYC).", "single points in four functionals, with PBE0's charges and bond orders, in the DFT code, 2 runs (29 atoms): 1,561 to 2,665 s each on 16 vCPUs (AMD EPYC).", "PBE0-D3(BJ) relaxations and vibrations, in the DFT code (14 atoms): 222 s on 8 vCPUs (AMD EPYC).", "single points in four functionals, with PBE0's charges and bond orders, in the DFT code (14 atoms): 73 s on 8 vCPUs (AMD EPYC).", "PBE0 single points without and with spin–orbit coupling, in the DFT code (43 atoms): 419 s on 32 vCPUs (AMD EPYC).", "PBE0 single points without and with spin–orbit coupling, in the DFT code (29 atoms): 412 s on 16 vCPUs (AMD EPYC).", "PBE0 single points without and with spin–orbit coupling, in the DFT code (14 atoms): 154 s on 8 vCPUs (AMD EPYC).", "PBE0-D3(BJ) single points of the two unrelaxed fragments, in the DFT code (29 atoms): 109 s on 16 vCPUs (AMD EPYC)."]}